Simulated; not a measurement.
{"series": "Ta(CH3)2*, on the clean faces of conductors", "what_changes": "the face", "about": "These values are gathered from the members' own records, and the series may have further members that aren't given here. A pair of members is compared in the methods that have both. The methods disagree on it if two put it in opposite orders, each by more than any stated margin, and it's otherwise too close to tell if one is within that margin. Signs are counted likewise. A percentage is null where the mean size is within the margin. Agreement between methods doesn't show that they're right.", "quantities": [{"quantity": "the energy of Ta(solid) + 2 CH4(g) → Ta(CH3)2* + H2(g), in eV", "methods_and_checks": ["Plane-wave PAW DFT. rev-vdW-DF2 made the structures and vibrations, from starts that learned potentials proposed, and r²SCAN+rVV10, optB88-vdW and RPBE are single points on those structures. optB88-vdW is close kin to rev-vdW-DF2, so their agreement shows little, and RPBE has no dispersion, so it binds large fragments too weakly. A star marks what is adsorbed. Each fragment is alone in its cell on a clean face, where a film that grows is crowded and rough. Energies are electronic, with no zero-point energy unless they say so. Against 9 binding energies of H, O and small molecules on Ru, Rh and Ir, derived from measurements, the mean absolute error was 0.33 eV (29% of the mean size) in rev-vdW-DF2, 0.49 (43%) in r²SCAN+rVV10, 0.33 (29%) in optB88-vdW and 0.29 (25%) in RPBE. In rev-vdW-DF2, all of them were too strong. RPBE's error is mostly that of NH₃ and two alkanes, which it binds too weakly or not at all. In rev-vdW-DF2, 7 differences between them of over 0.2 eV (0.61 on average) were 25% off, and 100% had the right sign. So rev-vdW-DF2 missed our pass mark (0.2 eV and 25%, with differences under 50% off and 85% right in sign). Trends between faces are barely tested. No measured case had a halogen, a precursor or a large ligand, or was on Mo or a compound. In all 26 whole reactions that were checked against tabulated enthalpies (of metal halides, carbonyls and RuO₄), all four methods put the way from the gaseous precursor to the film too far uphill, by a mean 1.6 to 1.9 eV a molecule (47% to 57% of the mean size). Their spread doesn't show this error, and how it's shared among the steps is unknown."], "members": [{"member": "Al₃Ta(110)", "rev-vdW-DF2": 1.86, "r²SCAN+rVV10": 1.92, "optB88-vdW": 1.76, "RPBE": 2.28}, {"member": "TaSi₂(10-12)", "rev-vdW-DF2": 1.01, "r²SCAN+rVV10": 0.86, "optB88-vdW": 1.03, "RPBE": 1.54}, {"member": "ε-TaN(10-11)", "rev-vdW-DF2": 0.42, "r²SCAN+rVV10": 0.33, "optB88-vdW": 0.34, "RPBE": 1.17}], "agreement": {"margin": 0.05, "all methods but RPBE": {"on_each_member's_sign": {"agree": 3, "disagree": 0}, "on_each_pair's_order": {"agree": 3, "disagree": 0}}, "all methods": {"on_each_member's_sign": {"agree": 3, "disagree": 0}, "on_each_pair's_order": {"agree": 3, "disagree": 0}}, "r²SCAN+rVV10 against rev-vdW-DF2": {"on_each_member's_sign": {"agree": 3, "disagree": 0}, "on_each_pair's_order": {"agree": 3, "disagree": 0}, "mean_difference": -0.06, "mean_absolute_difference_as_percent_of_the_mean_size": 9.1, "mean_absolute_difference_in_changes_between_members_as_percent_of_their_mean_size": 14.6}, "optB88-vdW against rev-vdW-DF2": {"on_each_member's_sign": {"agree": 3, "disagree": 0}, "on_each_pair's_order": {"agree": 3, "disagree": 0}, "mean_difference": -0.0533, "mean_absolute_difference_as_percent_of_the_mean_size": 6.1, "mean_absolute_difference_in_changes_between_members_as_percent_of_their_mean_size": 8.3}, "RPBE against rev-vdW-DF2": {"on_each_member's_sign": {"agree": 3, "disagree": 0}, "on_each_pair's_order": {"agree": 3, "disagree": 0}, "mean_difference": 0.567, "mean_absolute_difference_as_percent_of_the_mean_size": 51.7, "mean_absolute_difference_in_changes_between_members_as_percent_of_their_mean_size": 22.9}}}]}